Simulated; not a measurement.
{"formula": "NpHI6", "space_group": "C2/m", "property": "altermagnetism and spin splitting", "method": {"name": "r²SCAN+rVV10", "program": "dft", "known_error": "Its classing of a given order agreed with a second analysis for all 137 antiferromagnets in our tests, so it is as sure as the calculated order and structure."}, "notes": ["The values leave out spin–orbit coupling.", "The remaining notes are on the crystal's structure and ground state.", "A partly filled 5f shell has several states in r²SCAN, and a calculation can end in one that is up to 0.1 eV per atom above the lowest, with another gap and another ranking of the magnetic orders.", "The moments on neptunium are the spins alone, without the orbital moment, which opposes the spin and is usually as large or larger. The real moments on neptunium, and their order, may be quite different, or they may vanish.", "r²SCAN puts the filled 5f levels of neptunium too high and the empty ones too low, so the real gap may be much wider than r²SCAN's, as it was by 1.5 to 2 eV in our tests of three dioxides.", "r²SCAN+rVV10 can choose the wrong magnetic order, or give one to a crystal that really has none."], "values": {"is_altermagnet": false, "largest_spin_moment_within_a_sphere_μB": 2.8}, "structure": {"cell": {"a": 7.414, "b": 12.53, "c": 7.384, "beta": 114.49}, "sites": [["Np", "2a", 0, 0, 0], ["H", "2c", 0, 0, 0.5], ["I", "4i", 0.2338, 0, 0.7438], ["I", "8j", 0.2539, 0.1633, 0.2517]], "relaxed_in": "r²SCAN+rVV10", "starting_structure": "a calculated one from the Alexandria database"}, "ground_state": {"method": "r²SCAN+rVV10", "program": "dft", "energy_above_hull_meV_per_atom": 90, "magnetic_order": "antiferromagnetic"}, "notes_on_the_results": {"notes": ["In the calculated order, spins are opposed in half of the Np–Np pairs at 7.28 Å and in none at 7.38 Å. The real crystal's pattern can be another.", "It isn't an altermagnet, since a translation takes one spin's atoms to the other's, which makes the two spins' bands the same at every k-point. None of the orders that were searched is one."]}}